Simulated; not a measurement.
{"step": "ZrHCl3* + H* → ZrCl3* + H2*", "face": "D0₂₃-ZrAl₃(110)", "about": "Part of a network of reactions for the thermal atomic layer deposition of ZrAl3 on itself. The slab was cut from the crystal at rev-vdW-DF2's lattice (a = 4.007, c = 17.296 Å), and is 8.6 Å thick, with its lowest 57% of atoms held and Al outermost. In rev-vdW-DF2 it had the lowest surface energy of 26 endings of 5 low-index faces that aren't polar, each in its smallest cell, at chemical potentials midway between those of the film's equilibria with its two neighbouring solids. In rev-vdW-DF2's tests of this slab with Cl, CO and an adatom, a finer k-mesh than the energies' moved an energy of adsorption by up to 0.03 eV (1.9%), a wider cell (where the site was the same) by 0.01 eV (0.7%), and more held layers by 0.05 eV (3.6%), where the percentages are of those energies' mean size. The film is taken to be this form of the crystal, though it may grow in another, or be amorphous.", "method": "Plane-wave PAW DFT in our DFT code. rev-vdW-DF2 made the structures and vibrations, from starts that learned potentials proposed, and r²SCAN+rVV10, optB88-vdW and RPBE are single points on those structures. optB88-vdW is close kin to rev-vdW-DF2, so their agreement shows little, and RPBE has no dispersion, so it binds large fragments too weakly. A star marks what is adsorbed. Each fragment is alone in its cell on a clean face, where a film that grows is crowded and rough. Energies are electronic, with no zero-point energy unless they say so. The slab is Al66Zr18, with its lowest 48 atoms held, in a cell of 1.47 nm² by 25 Å, with a dipole correction. Its k-mesh is 2×2 shifted for structures and 3×3 shifted for energies, which are extrapolated from a Gaussian smearing of 0.2 eV. Each energy had a search for lower electronic states. rev-vdW-DF2's also tested for a magnet, and the other methods have spin only where it found one. Wavenumbers are with the slab held still, so by the reduced mass the stretch of a bond to one of its atoms is too low, by up to about half where that atom is much the lighter. Reactants and products are each at their lowest found, and apart, from runs that aren't among those timed here. For a metal complex that any cycle doses, a whole silane, H2, O2, O3 and N2O, that is only among the forms in which it lands from the gas. Atoms count as bonded within 1.22 times the sum of their covalent radii plus 0.1 Å, and hollows of different stacking aren't told apart.", "search": "The learned potential PET-MAD began 18 scans and 40 guesses with the bonds half made, and refined the lowest, which it also tried at 24 other places. Another learned potential climbed from 32 copies of the lowest tops. DFT tried 2 of the lowest paths, and a lower one may exist. Moves between sites and conformers are taken to be faster than the step. One calculator jumped between all these structures, which is the likely cause of any warning on its trajectory's energy.", "known_errors": ["Against 15 barriers of small molecules on Ru, Rh, Ir and NiAl, derived from measurements (three are those of functionals that match molecular beams, one of them RPBE), the mean absolute error was 0.41 eV (46% of the mean size) in rev-vdW-DF2, 0.50 (55%) in r²SCAN+rVV10, 0.35 (39%) in optB88-vdW and 0.16 (18%) in RPBE. On average rev-vdW-DF2 put the 7 from the gas 0.56 eV (77%) too low, the 5 splittings on the surface 0.29 eV (31%) too low and the 3 recombinations 0.28 eV (22%) too high. In rev-vdW-DF2, 29 differences between them of over 0.2 eV (0.87 on average) were 58% off, and 86% had the right sign. So rev-vdW-DF2 missed our pass mark (0.2 eV and 25%, with differences under 50% off and 85% right in sign). RPBE met it. Trends between faces are barely tested. No measured case had a halogen, a precursor or a large ligand, or was on Mo or a silicide.", "In all 26 whole reactions that were checked against tabulated enthalpies (of metal halides, carbonyls and RuO₄), all four methods put the way from the gaseous precursor to the film too far uphill, by a mean 1.6 to 1.9 eV a molecule (47% to 57% of the mean size). Their spread doesn't show this error, and how it's shared among the steps is unknown.", "A random 162 steps were searched again on PET-MAD alone, about three times as hard and from another seed. In rev-vdW-DF2 its top was over 0.1 eV lower (about 14% of a typical barrier) in 24, and that much higher in 11. Only 10 of the lower ones were converged saddles that lead to the products, and those were at most 0.5 eV lower.", "As a test of the program alone, VASP made r²SCAN+rVV10 single points on the same structures for 1099 steps of smaller fragments without spin. Its barriers differed from our DFT code's by a mean 0.004 eV (0.6% of their mean size), and by at most 0.03."], "outcome": "In DFT a rough band between a minimum of the reactants and one of the products showed no saddle above both, so the top is the highest minimum on it.", "top_above_the_reactants_eV": {"rev-vdW-DF2": 1.05, "r²SCAN+rVV10": 1.22, "optB88-vdW": 1.05, "RPBE": 0.86, "range": "0.36 eV, 34% of their mean size (0.17 eV without RPBE)"}, "reaction_energy_eV": {"rev-vdW-DF2": 1.03, "r²SCAN+rVV10": 1.2, "optB88-vdW": 1.04, "RPBE": 0.86, "range": "0.34 eV, 33% of their mean size (0.17 eV without RPBE)", "signs": "agree"}, "rates": {"about": "By transition-state theory, at kT/h over the highest in free energy of the top and the two sides, with no tunnelling, diffusion or count of equivalent paths. Where two fragments meet, a constant is per site, and is to be multiplied by both coverages. The adsorbate's atoms vibrate harmonically on a rigid slab, with imaginary modes and those under 50 cm⁻¹ raised to that, which understates the entropy of what is loosely bound.", "°C": [200, 300, 400], "forward": {"rev-vdW-DF2_zero_point_change_to_the_top_eV": -0.06, "rev-vdW-DF2_prefactor_over_the_top_at_300_°C_per_s": "6.8e+16", "log10_rate_constant_per_s": {"rev-vdW-DF2": [5.7, 7.9, 9.4], "r²SCAN+rVV10": [3.9, 6.4, 8.2], "optB88-vdW": [5.7, 7.8, 9.4], "RPBE": [7.6, 9.4, 10.7], "range": [3.7, 3.0, 2.5], "range_without_RPBE": [1.8, 1.5, 1.2]}}, "backward": "In every method its free energy only falls, so it's at the theory's ceiling of kT/h, about 1e13 per s."}, "in_rev-vdW-DF2": {"apart": {"ZrHCl3*": "Zr to 4 Al and 1 Zr; Cl to 1 Al (×3); H to 1 Al", "H*": "H to 2 Al", "ZrCl3*": "Zr to 4 Al and 1 Zr; Cl to 1 Al (×3)", "H2*": "no bond to the slab"}, "along_the_path": {"before": {"eV_against_the_top_on_the_structures_mesh": -0.32, "parting_Zr1–H5_Å": 2.03, "forming_H5–H6_Å": 1.87, "bonded": "Zr to 4 Al and 1 Zr; Cl to 1 Al (×3); H to 1 Al"}, "top": {"eV_against_the_top_on_the_structures_mesh": 0.0, "parting_Zr1–H5_Å": 5.11, "forming_H5–H6_Å": 0.75, "bonded": "Zr to 4 Al and 1 Zr; Cl to 1 Al (×3)"}, "after": {"eV_against_the_top_on_the_structures_mesh": 0.0, "parting_Zr1–H5_Å": 5.11, "forming_H5–H6_Å": 0.75, "bonded": "Zr to 4 Al and 1 Zr; Cl to 1 Al (×3)"}}, "at_the_top": {"bonds_to_the_slab_Å": {"Zr1–Zr(s)": [2.96], "Zr1–Al(s)": [3.03, 3.08, 3.08, 3.09], "Cl2–Al(s)": [2.43], "Cl3–Al(s)": [2.42], "Cl4–Al(s)": [2.61]}, "own_bonds_Å": {"Zr1–Cl2": 2.53, "Zr1–Cl3": 2.52, "Zr1–Cl4": 2.44, "H5–H6": 0.75}, "bader_charge_e": -0.89, "bader_charges_e": {"Zr1": 1.37, "Cl2": -0.76, "Cl3": -0.77, "Cl4": -0.72, "H5": -0.0, "H6": -0.01}, "work_function_eV": {"clean": 4.21, "with_it": 4.36}, "d_band_centre_of_the_bonded_atoms_when_clean_eV": 1.24, "largest_move_of_a_slab_atom_Å": 0.16, "wavenumbers_cm-1": "91i 27 51 61 65 87 87 101 110 113 136 139 144 167 259 274 316 4279", "structure_Å": "Zr1 0.00 0.00 1.49; Cl2 2.42 -0.07 2.24; Cl3 -0.22 2.33 2.40; Cl4 -0.32 -2.31 2.22; H5 -4.23 -1.49 3.94; H6 -3.64 -1.38 3.50; Zr(s) -0.06 0.16 -1.46; Al(s) -0.62 2.64 0.03; Al(s) -2.60 0.63 0.08; Al(s) 2.58 -0.36 -0.17; Al(s) 0.47 -2.49 -0.26"}}, "doubts": ["Some of these results are doubtful; see the notes after them."], "notes_on_the_results": {"doubts": ["The top has an imaginary mode, of 91i cm⁻¹, so a lower structure may lie near."]}, "run_times": ["a search for a fragment's poses with the learned potential PET-MAD (89 atoms): 507 s on 16 vCPUs (AMD EPYC).", "a search for a step's saddles with the learned potential PET-MAD (90 atoms): 2,082 s on 16 vCPUs (AMD EPYC).", "rev-vdW-DF2 search for a saddle and its ends in our DFT code, with the learned potential PET-MAD choosing the steps, 2 runs (90 atoms): 443 to 1,692 s each on 16 vCPUs (AMD EPYC).", "rev-vdW-DF2 relaxation of a slab in our DFT code (84 atoms): 34 s on 16 vCPUs (Intel Xeon).", "rev-vdW-DF2 single point on a slab in our DFT code, with a search for lower electronic states, 3 runs (84 to 90 atoms): 63 to 446 s each on 16 vCPUs (AMD EPYC, Intel Xeon).", "r²SCAN+rVV10 single point on a slab in our DFT code, with a search for lower electronic states, 2 runs (84 to 90 atoms): 99 to 113 s each on 16 vCPUs (AMD EPYC).", "optB88-vdW single point on a slab in our DFT code, with a search for lower electronic states, 2 runs (84 to 90 atoms): 38 to 56 s each on 16 vCPUs (AMD EPYC).", "RPBE single point on a slab in our DFT code, with a search for lower electronic states, 2 runs (84 to 90 atoms): 31 to 39 s each on 16 vCPUs (AMD EPYC, Intel Xeon).", "searches for saddles and their ends with a learned potential, and not DFT (90 atoms): 28 s on one shared H100.", "rev-vdW-DF2 force constants of an adsorbate by finite differences in our DFT code (90 atoms): 1,036 s on 16 vCPUs (Intel Xeon)."]}